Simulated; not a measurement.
{"formula": "Sc4Co2Sn5", "space_group": "P2/m", "property": "Mössbauer parameters", "of": {"nucleus": "119Sn"}, "method": {"name": "r²SCAN", "program": "dft", "known_error": "In our tests its isomer shifts missed 27 measured ones by 0.12 mm/s on average, and its splittings were typically a quarter off, and too large for tin(II)."}, "notes": ["The parameters are for atoms at rest. Velocities are for the γ ray of 23.87 keV. The splitting has the sign of eQVzz, for the excited level's tabulated quadrupole moment Q of −132 mb (Stone, IAEA, INDC(NDS)-0833, 2021). A site's number counts its element's sites in the structure's order.", "The hyperfine field rests on the calculated magnetic order, leaves out its orbital and dipolar parts, and isn't given as a value. At Sb in Pd₂MnSb it was 15% too large (Phys. Rev. C 13, OSTI 7362589).", "The isomer shift is against CaSnO₃ or SnO₂, from the density at the nucleus by a straight line that is fitted to the measured shifts of 27 sites. How well it ranks similar crystals hasn't been tested.", "Spin–orbit coupling is left out, which can move the gradients at and beside Sn. In our tests it moved some heavy elements' by next to nothing, and Bi's in Bi₂Se₃ by over half.", "The gradients are those of the magnetic state, whose order, uneven filling of the orbitals or slight distortion can give a site a gradient or an asymmetry that the structure's symmetry forbids.", "Where the asymmetry is near 1, the signs and Vzz's axis say little.", "The remaining notes are on the crystal's structure and ground state.", "r²SCAN puts the magnetic metals Cr, Fe and Co too low in energy beside many of their compounds, so one that has been made can seem unstable, most of all where that element is among its competing phases.", "r²SCAN can give a metal moments that are too large, or that the real one lacks, and can choose the wrong order."], "caution": "The crystal's structure or ground state is in some doubt; see the notes after the results.", "structure": {"cell": {"a": 7.454, "b": 3.318, "c": 9.149, "beta": 92.94}, "sites": [["Sc", "2m", 0.2993, 0, 0.1522], ["Sc", "2m", 0.3003, 0, 0.5669], ["Co", "2n", 0.4194, 0.5, 0.3632], ["Sn", "1b", 0, 0.5, 0], ["Sn", "2n", 0.0498, 0.5, 0.339], ["Sn", "2n", 0.364, 0.5, 0.8581]], "relaxed_in": "r²SCAN", "starting_structure": "a calculated one from the Alexandria database"}, "values": {"sites": {"Sn1": {"isomer_shift_mm_per_s": 2.21, "quadrupole_splitting_mm_per_s": -1.65, "Vzz_1e21_V_per_m2": 17.6, "asymmetry": 0.93, "Vzz_axis": "at 82° to its shortest bond (to Sc)", "contact_hyperfine_field_T": null}, "Sn2": {"isomer_shift_mm_per_s": 2.05, "quadrupole_splitting_mm_per_s": 1.4, "Vzz_1e21_V_per_m2": -16.7, "asymmetry": 0.24, "Vzz_axis": "at 12° to its shortest bond (to Co)", "contact_hyperfine_field_T": null}, "Sn3": {"isomer_shift_mm_per_s": 2.0, "quadrupole_splitting_mm_per_s": 1.23, "Vzz_1e21_V_per_m2": -14.7, "asymmetry": 0.16, "Vzz_axis": "towards a neighbouring Co", "contact_hyperfine_field_T": null}}, "mean_isomer_shift_mm_per_s": 2.06}, "ground_state": {"method": "r²SCAN", "program": "dft", "energy_above_hull_meV_per_atom": 68, "magnetic_order": "antiferromagnetic", "kind_of_order_is_decided_in_this_method": false}, "notes_on_the_results": {"notes": ["At Sn1 the calculation gives a contact hyperfine field of size 4.0 T.", "At Sn2 the calculation gives a contact hyperfine field of size 6.9 T.", "At Sn3 the calculation gives a contact hyperfine field of size 7.0 T.", "By Löwdin's projections, Sn1's valence shell holds 1.47 s and 2.75 p electrons, of which the p orbital along the axis of Vzz holds 0.75 electrons, and the two across it 1.00 each on average; Sn2's valence shell holds 1.47 s and 2.94 p electrons, of which the p orbital along the axis of Vzz holds 1.13 electrons, and the two across it 0.90 each on average; Sn3's valence shell holds 1.46 s and 2.93 p electrons, of which the p orbital along the axis of Vzz holds 1.08 electrons, and the two across it 0.92 each on average. These counts move charge from anions to cations, so they compare only between sites with like neighbours, and to about 0.03 electron. In our tests such counts followed large changes of a gradient, but not always those of about 10%. In a few test crystals an s electron was worth about +3.6 mm/s of shift, and a p electron −0.4.", "The remaining notes are on the crystal's structure and ground state.", "The magnetic order is undecided, since the lowest states are too close to rank with confidence."]}, "run_times": {"this_property": ["r²SCAN single point with electric field gradients, 2 runs (22 atoms, spin-polarised): 1.7 min (192 k-points) and 4.5 min (448 k-points) on 16 vCPUs (AMD EPYC).", "r²SCAN single point (22 atoms, 200 k-points, spin-polarised): 2.7 min on 16 vCPUs (AMD EPYC).", "Together these used 2.4 vCPU-hours."]}}